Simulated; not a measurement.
{"formula": "Tl3HBr4", "space_group": "Pmn2_1", "property": "relaxed structure and formation energy", "method": {"name": "r²SCAN+rVV10", "program": "our DFT code"}, "notes": ["A learned potential took the relaxation's first steps, and DFT finished it. No distortion of lower symmetry was looked for, except any that an order of spins or orbitals brings, so the crystal may be unstable against one.", "The values with spin–orbit coupling rest on a further run, with no atom moved. All the others leave it out. In our tests on six compounds, our DFT code and VASP differed by 0.01 eV per atom on average in the coupling's effect on the formation energy.", "The hull is built from a list of measured and predicted phases of these elements, in the same method. Most of those were relaxed by a learned potential and then loosely by DFT, which in a few left the potential's cell as it was.", "Without spin–orbit coupling, which lowers free atoms of Tl, Pb, Bi and Po, the cohesive energy is too high.", "A label such as Tl1 counts that element's sites, in the structure's order.", "The formation energy is relative to hcp Tl, H₂ molecules and solid Br₂.", "Our list of phases has no other structure of this formula, so none was compared.", "Without spin–orbit coupling, the gap in r²SCAN+rVV10 of a halide of Tl or Pb is typically about 10% too narrow.", "With spin–orbit coupling a gap in r²SCAN+rVV10 is usually too narrow, so it needn't be nearer the real one than the gap without."], "caution": "Some of these results are doubtful; see the notes after them.", "values": {"formation_energy_eV_per_atom": -0.736, "energy_above_hull_meV_per_atom": 50, "cohesive_energy_eV_per_atom": 2.65, "band_gap_eV": 2.75, "gap_is_direct": false, "least_direct_gap_eV": 2.95, "density_g_per_cm3": 6.36, "volume_Å3_per_atom": 30.5, "magnetic_order": "none", "formation_energy_with_spin_orbit_eV_per_atom": -0.675, "band_gap_with_spin_orbit_eV": 2.51, "least_direct_gap_with_spin_orbit_eV": 2.65, "dimensions_of_bonding": 3, "is_polar": true, "nearest_neighbours_Å": {"H–Br": 1.7, "Tl–Br": 2.96}, "neighbours": {"Tl1": "4 Br (1 at 2.96, 1 at 3.05 and 2 at 3.31 Å) and 2 Tl at 3.63 Å [TlBr₄, all to one side, with angles of 76, 78, 85 and 156°]", "Tl2": "6 Br at 3.12 to 3.43 Å and 1 Tl at 3.63 Å [1 more Br at 3.77 Å]", "H": "2 Br at 1.70 Å (178° apart)", "Br1": "5 Tl (1 at 2.96, 2 at 3.19 and 2 at 3.43 Å)", "Br2": "5 Tl (1 at 3.05, 2 at 3.12 and 2 at 3.40 Å)", "Br3": "1 H at 1.70 Å and 3 Tl (1 at 3.31, 1 at 3.33 and 1 at 3.43 Å)"}, "lowest_mixture_of_other_formulas": [{"formula": "TlBr", "space_group": "Pm-3m", "share_of_atoms": 0.5, "formation_energy_eV_per_atom": -0.954, "structure_is_from": "the Materials Project"}, {"formula": "TlHBr2", "space_group": "I4/mcm", "share_of_atoms": 0.5, "formation_energy_eV_per_atom": -0.617, "structure_is_from": "Alexandria"}], "energy_above_that_mixture_meV_per_atom": 50}, "structure": {"cell": {"a": 9.857, "b": 6.528, "c": 7.583}, "sites": [["Tl", "2a", 0, 0.0404, 0], ["Tl", "4b", 0.2515, 0.3689, 0.4811], ["H", "2a", 0, 0.8599, 0.5318], ["Br", "2a", 0, 0.3845, 0.7459], ["Br", "2a", 0, 0.4195, 0.2343], ["Br", "4b", 0.1722, 0.8606, 0.5357]], "relaxed_in": "r²SCAN+rVV10", "before_relaxation": {"source": "a calculated one from the Alexandria database", "space_group": "Pmn2_1", "cell": {"a": 8.687, "b": 8.247, "c": 8.515}, "sites": [["Tl", "2a", 0, 0.0132, 0], ["Tl", "4b", 0.2309, 0.4847, 0.4651], ["H", "2a", 0, 0.8201, 0.6878], ["Br", "2a", 0, 0.3366, 0.7782], ["Br", "2a", 0, 0.6571, 0.1831], ["Br", "4b", 0.1967, 0.8244, 0.7019]]}}, "notes_on_the_results": {"notes": ["The crystal's relaxation moved far from the starting structure.", "Through its 4 Br, Tl1 shares faces with 2 Tl, and corners with 6 Tl (Tl–Br–Tl 65 to 113°). Through its 6 Br, Tl2 shares a face with 1 Tl, edges with 4 Tl, and corners with 9 Tl (Tl–Br–Tl 65 to 162°).", "No moments survive from a start with parallel spins.", "The band gap is indirect, from the zone-boundary point k = (0, 0.5, 0) to a point near k = (0.42, 0.5, 0.01). At their nearest, the two edges' k-points lie 0.27 Å⁻¹ apart. The least direct gap lies at the zone-boundary point k = (0, 0.5, 0). Here k is in the reciprocal axes of the conventional cell."], "on_the_method": {"known_error": "On compounds with a large volume per atom in our tests, it missed measured formation enthalpies by 0.06 eV per atom and volumes by 1.7% on average. Its competing phases and elements may have used any of our builds. Put on one zero, their energies agreed within 0.13 meV per atom in nine of ten, but about one magnetic run in fifty ended in another state."}}, "run_times": {"relaxation_and_ground_state": ["The learned potential PET-MAD, first guess at the structure, which DFT may not use (16 atoms): 16 s on 4 vCPUs (Intel Xeon).", "Our DFT code, r²SCAN+rVV10 single point, 2 runs (16 atoms): 15 s (18 k-points) and 36 s (3×3×3 k-mesh, spin-polarised) on 4 vCPUs (Intel Xeon).", "Our DFT code, r²SCAN+rVV10 relaxation, 3 runs (16 atoms): from 5 s (80 k-points, 2 steps) to 41 s (3×3×3 k-mesh, 19 steps) on 16 vCPUs, summing to 61 s.", "Our DFT code, r²SCAN+rVV10 single point with band energies, 3 runs (16 atoms, 24 k-points): from 4 s (bands at 17 k-points) to 20 s (bands at 58 k-points) on 16 vCPUs, summing to 41 s.", "Our DFT code, r²SCAN+rVV10 single point with band energies (16 atoms, 24 k-points, bands at 10 k-points): 23 s on 4 vCPUs (Intel Xeon).", "Our DFT code, r²SCAN+rVV10+SOC single point with band energies, 2 runs (16 atoms, 18 k-points): 26 s (bands at 14 k-points) and 30 s (with a search for the band edges over many further k-points) on 16 vCPUs (Intel Xeon).", "Together these used 48 vCPU-minutes."]}}